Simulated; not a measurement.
{"formula": "Mg4PdCu3", "space_group": "P4/mmm", "property": "orbital make-up of the electronic states", "method": {"name": "r²SCAN, with Löwdin's projections of the states", "program": "our DFT code", "known_error": "In our tests on 61 crystals, our DFT code and VASP agreed within 0.05 eV on a centre and 1 point on a share nine times in ten, but another choice of orbitals often changes a share by 10 to 60% of itself, and typically moves a centre by 0.1 eV, or by 0.3 for an early metal's d and 0.7 for a metal's p."}, "notes": ["Our DFT code projects the states on free atoms' orbitals, made orthogonal by Löwdin's method, and our own script averages over energy, so counts and shares are approximate.", "A shell's centre is the mean energy of the middle 80% of its filled states, over all its element's atoms, and its marks are the means around their 10% and 90% points. Its count includes its share of the bonds, so a formally empty shell has one too.", "Energies are from the Fermi level, and states are counted down to −12 eV. A shell may have gaps between its marks, so its centre is a mean and needn't be a level. Weight in a distant band can pull a mark far out, and the centre too.", "Densities of states are of both spins, and are converged to about 5%, except beside narrow peaks and in dips. Those at the Fermi level are averaged over about 0.1 eV, so beside a steep edge they take in its tail."], "caution": "Some of these results are doubtful; see the notes after them.", "structure": {"cell": {"a": 4.411, "c": 6.31}, "sites": [["Mg", "4i", 0, 0.5, 0.251], ["Pd", "1a", 0, 0, 0], ["Cu", "1b", 0, 0, 0.5], ["Cu", "1c", 0.5, 0.5, 0], ["Cu", "1d", 0.5, 0.5, 0.5]], "relaxed_in": "r²SCAN", "starting_structure": "a calculated one from the Alexandria database"}, "values": {"filled_shells": {"Pd 4d": {"electrons_per_atom": 9.7, "centre_eV": -3.31, "lower_mark_eV": -4.3, "upper_mark_eV": -2.2}, "Cu 3d": {"electrons_per_atom": 9.9, "centre_eV": -3.11, "lower_mark_eV": -3.8, "upper_mark_eV": -2.5}}, "states_at_the_fermi_level_per_eV_per_atom": 0.3, "mean_states_per_eV_per_atom_in_ranges_from_the_fermi_level": {"−1.5 to 0 eV": 0.34, "−0.3 to 0 eV": 0.31, "0 to 0.3 eV": 0.3, "0 to 1.5 eV": 0.27}, "shares_at_the_fermi_level_percent": {"Cu 3d": 7, "Pd 4d": 6, "the rest": 87}, "states_at_the_fermi_level_per_eV_per_atom_of_its_element": {"Pd 4d": 0.13, "Cu 3d": 0.058}}, "ground_state": {"method": "r²SCAN", "program": "our DFT code", "energy_above_hull_meV_per_atom": 48, "magnetic_order": "none"}, "notes_on_the_results": {"notes": ["Within 1.5 eV of the Fermi level the density of states, per eV and atom and averaged over about 0.1 eV, is highest (0.38) at −0.75 eV. Within 1.5 eV of the Fermi level it is lowest (0.24) at +0.95 eV.", "The rest of the states lies in shells that aren't named, such as most elements' outer s, or in no orbital, as between the atoms. At the Fermi level it is so large that the named shells are a poor description. Most metals' empty p shells aren't projected on, so their neighbours' counts and shares take in part of that weight."]}, "run_times": {"this_property": ["Our DFT code, r²SCAN single point with density of states (8 atoms, 384 k-points, 2,475-point k-mesh for the density of states): 14 s on 16 vCPUs (AMD EPYC)."]}}